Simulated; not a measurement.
{"film": "amorphous In–Ga–Zn oxide (In:Ga:Zn = 4:2:3)", "defect": "one added H", "method": "Plane-wave PAW DFT in VASP 6.6.1, with the potentials In_d, Ga_d_GW, Zn, O and H, at 450 eV, in a periodic amorphous cell of about 72 metal atoms, made self-consistent at the one k-point (¼, ¼, ¼). Each run begins with a rough one in PBEsol, which in a charged cell gives a BRMIX warning, as it starts from neutral atoms. Every run is a single point at a structure that r²SCAN relaxed in our DFT code, in a cell that a learned potential had quenched. A defect's structure is a minimum from a search about one site. It needn't be the lowest there, nor its charge the stable one. The cell has one defect for about 100 O, and a uniform background cancels any charge. Its O are matched to the perfect film's by the least movement, which also names any vacant site, and a distance from the defect is from the nearest of that site and its H. r²SCAN and LAK are meta-GGAs, and HSE06 is a screened hybrid. A quadrupole coupling, as NMR sees it, is C_Q = eQV_zz/h, where V_zz is the largest principal value in size of the electric field gradient at the nucleus, with the atoms at rest and no spin. η is that tensor's asymmetry, from 0 to 1, and near 1 the sign of C_Q means little. Q is 2.85783 for ²H, −25.58 for ¹⁷O, 772 for ¹¹⁵In, 107 for ⁷¹Ga and 122 for ⁶⁷Zn, in mb (Pyykkö, Mol. Phys. 116, 1328, 2018), the last good to 8%. The cores are frozen, so their polarisation is left out. The atoms described are any H, any hydroxyl's O, the nearest metal to any H on metal and, where electrons are trapped, the nearby metal or pair of metals whose spheres gain most s electrons in r²SCAN. Beside an H, those must also match the metals that hold the electrons in our DFT code. If that leaves no O or no metal, the most changed one is added, which is that within 4 Å whose 1s level the defect moves most, up or down. In, Ga and Zn count as bonded to O within 2.65, 2.35 and 2.5 Å, and to H within 2.45, 2.2 and 2.25, and H to O within 1.3.", "film's_making": "The film is modelled by 6 cubic, periodic and stoichiometric cells of 168 atoms, with no surface and no hydrogen of their own. A learned potential cooled each from a melt, at 10 K/ps from 1,900 to 700 K, at no pressure. 2 more of this film's cells were dropped for beginning to crystallise. r²SCAN relaxed the cells to zero pressure, though a cube keeps a shear stress of about 1 GPa, and aged them: it put a vacancy (neutral, and +2) or a proton at each O, or a hydride beside each metal atom, relaxed, undid that and relaxed again, and kept any form that was over 0.04 eV lower with no O–O or metal–metal bond. A wider search can still find lower ones. A sputtered or ALD film isn't made so, and its structure may differ.", "known_errors": "Against PySCF's r²SCAN with all electrons in 11 small molecules, the gradients at In, Ga and Zn were on average 10 to 12% too small with the usual potentials, and 2 to 4% with semicore ones, which free the next s and p shells. With either they were about 4% too small at O, and 3% too large at H. In four cells of amorphous InGaZnO₄, semicore potentials raised In's by 10%, Ga's by 9% and Zn's by 4%. No value here is corrected for that. In five defects' cells with the usual potentials, a cutoff of 600 eV or four k-points moved an element's in r²SCAN by under 1% on average. No larger cell was tried, and no second code has repeated a film.", "lab_check": "Against seven measured couplings of Zn, Ga and O in crystalline oxides and hydroxides, r²SCAN's median miss was 20%, which misses our bar of 15%, LAK's 20% and HSE06's 18%. r²SCAN's were 20 to 26% too small at three Ga, 43% at the one Zn, and up to 17% too large at three O. With semicore potentials, which we tried afterwards, its median miss was 18%. We found none at In or H, or in a film.", "series": "Quadrupole couplings: added H atoms in amorphous In–Ga–Zn oxide (In:Ga:Zn = 4:2:3)", "cell": {"name": "cell 2, site 73", "atoms_with_no_defect": "In32 Ga16 Zn24 O96", "side_Å": 12.93, "film's_density_g/cm³": 6.04}, "charge": "−1", "hydrogen_is": "a hydroxyl", "atoms_within_4_Å_of_the_defect_or_described_below,_by_their_numbers_in_this_cell,_xyz_in_Å": "H 168: 0.00 0.00 0.00; O 167: -0.71 -0.67 -0.09; O 154: 1.35 0.86 0.86; Zn 66: -1.52 -0.33 1.72; Ga 41: 2.40 0.27 -0.67; Zn 65: -0.09 -2.53 0.52; In 5: -2.40 -0.08 -1.45; O 86: 1.69 -0.46 -2.25; O 162: -0.34 -1.70 2.31; Zn 57: -1.35 2.40 -0.95; O 137: 0.05 2.24 -2.31; Ga 33: 1.98 0.18 2.53; O 142: -0.92 3.07 0.84; In 15: 1.33 3.05 1.07; O 73: -0.05 -2.99 -1.81; O 106: -1.47 -0.28 -3.36; O 83: -3.21 -1.25 1.36; O 94: 2.90 1.94 -1.26; O 158: 3.67 -0.77 0.13; O 165: -2.07 0.83 3.09; O 145: 1.71 -3.41 0.46; In 21: 0.15 -1.70 -3.46; O 147: 2.33 -1.58 2.77", "about_this_form": ["In r²SCAN this form's highest filled level lies over the conduction edge or within 0.3 eV of it, so in a larger cell the band may take its electrons.", "Its H is bonded as at charge +1, and metals nearby trap the two further electrons. Except in Ga-rich films with no In, such forms nearly always lie over their site's form at +1 in HSE06, even with the Fermi level at the conduction edge.", "The film doesn't go back once this defect is undone, so its changes include a lasting rearrangement."], "nuclei": [{"nucleus": "²H of atom 168", "is": "a hydroxyl's H", "neighbours_(and_how_many_O_each_metal_has)": "nearest O at 0.978 and 1.82 Å; its O has Zn at 2.01 Å (4 O), Zn at 2.05 Å (5 O), In at 2.25 Å (4 O)", "C_Q_MHz": {"r²SCAN": 0.254, "LAK": 0.253, "HSE06": 0.256}, "η": {"r²SCAN": 0.04, "LAK": 0.04, "HSE06": 0.04}}, {"nucleus": "¹⁷O of atom 167", "is": "a hydroxyl's O", "neighbours_(and_how_many_O_each_metal_has)": "Zn at 2.01 Å (4 O), Zn at 2.05 Å (5 O), In at 2.25 Å (4 O); H at 0.978 Å", "from_the_defect_Å": 0.98, "in_the_perfect_film": "Zn at 1.90 Å (4 O), Zn at 1.91 Å (4 O), In at 1.98 Å (4 O)", "moved_from_there_Å": 1.48, "in_the_perfect_film_in_r²SCAN": {"C_Q_MHz": 4.95, "η": 0.42}, "C_Q_MHz": {"r²SCAN": -5.1, "LAK": -5.44, "HSE06": -5.29}, "η": {"r²SCAN": 0.31, "LAK": 0.26, "HSE06": 0.26}}, {"nucleus": "¹¹⁵In of atom 5", "is": "a metal with a share of the trapped electrons", "neighbours": "O at 2.11, 2.13, 2.21 and 2.25 Å; nearest metal Zn at 2.74 Å", "from_the_defect_Å": 2.8, "in_the_perfect_film": "O at 1.98, 2.03, 2.08 and 2.12 Å; nearest metal In at 3.16 Å", "moved_from_there_Å": 0.42, "s_electrons_gained_in_r²SCAN": 0.07, "in_the_perfect_film_in_r²SCAN": {"C_Q_MHz": -356, "η": 0.42}, "C_Q_MHz": {"r²SCAN": -289, "LAK": -302, "HSE06": -322}, "η": {"r²SCAN": 0.49, "LAK": 0.45, "HSE06": 0.47}}, {"nucleus": "⁶⁷Zn of atom 57", "is": "a metal with a share of the trapped electrons", "neighbours": "O at 1.96, 1.96 and 2.05 Å; nearest metal In at 2.74 Å", "from_the_defect_Å": 2.91, "in_the_perfect_film": "O at 1.91, 1.95, 1.97 and 2.06 Å; nearest metal Ga at 3.04 Å", "moved_from_there_Å": 0.34, "s_electrons_gained_in_r²SCAN": 0.06, "in_the_perfect_film_in_r²SCAN": {"C_Q_MHz": 25.2, "η": 0.34}, "C_Q_MHz": {"r²SCAN": -14.6, "LAK": -14.2, "HSE06": -14.2}, "η": {"r²SCAN": 0.22, "LAK": 0.28, "HSE06": 0.36}}], "other_atoms_within_4_Å": {"columns": "the atom (and its neighbours), its distance from the defect in Å, C_Q in MHz in the perfect film in r²SCAN, the same here in r²SCAN, LAK and HSE06, and η here in r²SCAN", "rows": ["O 154 (InGa2) 1.82 5.40 4.71 4.52 4.84 0.41", "Zn 66 (4 O) 2.32 25.4 22.1 22.4 22.6 0.91", "Ga 41 (4 O) 2.51 18.4 18.1 18.0 18.6 0.87", "Zn 65 (5 O, was 4 O) 2.58 32.1 9.4 9.6 9.3 0.78", "O 86 (InGa2) 2.85 5.76 6.03 5.70 6.24 0.57", "O 162 (GaZn2) 2.89 5.87 4.39 4.16 4.53 0.98", "O 137 (InZn2, was InGaZn2) 3.22 2.27 4.63 4.30 4.74 0.55", "Ga 33 (4 O) 3.22 -8.4 10.0 10.0 10.3 0.87", "O 142 (InGaZn) 3.31 4.76 4.89 4.52 5.11 0.77", "In 15 (5 O) 3.50 -162 -195 -193 -204 0.64", "O 73 (In2Zn2) 3.50 2.37 4.34 4.02 4.55 0.26", "O 106 (In2Zn2) 3.68 0.74 -0.91 -1.02 -0.96 0.80", "O 83 (Ga2Zn) 3.70 4.67 4.99 4.70 5.21 0.85", "O 94 (InGa2) 3.71 4.72 4.60 4.30 4.80 0.60", "O 158 (In2Ga) 3.75 4.59 -4.41 -4.16 -4.58 0.97", "O 165 (In2Zn) 3.81 4.10 3.98 3.69 4.19 0.60", "O 145 (In2Zn2) 3.84 2.60 2.38 2.17 2.54 0.33", "In 21 (6 O) 3.86 -149 -172 -170 -182 0.63", "O 147 (In2Ga) 3.95 -3.36 5.23 4.93 5.42 0.65"]}, "run_times": ["r²SCAN ground state, with core levels and field gradients, in VASP, 2 runs (168 to 169 atoms): 508 to 886 s each on 16 vCPUs (AMD EPYC, Intel Xeon).", "LAK ground state, with core levels and field gradients, in VASP (169 atoms): 779 s on 16 vCPUs (AMD EPYC).", "HSE06 ground state, with core levels and field gradients, in VASP (169 atoms): 4,388 s on 16 vCPUs (AMD EPYC)."]}